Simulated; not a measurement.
{"material": "amorphous Al₂O₃ on AlGaAs₂", "family": "amorphous insulators on silicon, germanium and other cubic channels", "design": {"channel": "AlGaAs2", "host": "Al", "guest": null, "share": 0.3, "nitrogen": 0}, "what": "one periodic stack of amorphous Al₂O₃ and AlGaAs₂(001), with two interfaces", "formula": "Al86Ga24As40O105", "method": "A stack is periodic, with two abrupt interfaces on AlGaAs₂(001), and has no native oxide, interlayer, hydrogen or fixed charge. Both of the channel's faces end in Al and Ga. The insulator has just enough extra anions to take the electrons of the faces' cut bonds. The channel is an unstrained, ordered cell of eight atoms, and not a random alloy. The insulator was melted and quenched between the faces by the learned potential PET-MAD, with every mass set to 25 u, under restraints that keep the channel whole, its back bonds free of anions, the anions apart and the film unpolarised. Then r²SCAN relaxed it for up to about eight steps at one k-point, with the channel's inner planes held, and lined up the two sides by the potentials at their atoms. The insulator's edges are medians over 6 cells of the glass alone, which PET-MAD quenched and r²SCAN relaxed. They are from PBE0 with 1/ε∞ of exact exchange, in one snapshot of PET-MAD's zero-point and 300 K vibrations. The channel's edges are HSE06's at r²SCAN's lattice, with the valence edge raised as spin–orbit coupling raises r²SCAN's. The code is our DFT code, but for the channel's lattice and spin–orbit shift and the glass's ε∞, which are VASP's.", "check_against_measurements": {"summary": "This method failed its check, against internal photoemission from one group on 12 channels and photoemission from seven groups on silicon. Between channels, a change in the insulator's conduction edge over the channel's valence edge was 0.68 eV off (root mean square), where 0.5 was allowed and predicting no change gives 0.70. A change of insulator was 0.69 eV off for electrons, against 0.64, and 0.87 for holes, against 0.92. Without silica, both were about twice as far off as predicting no change. Against internal photoemission, the conduction edges of insulators other than silica lay 0.5 eV too low on silicon, on average, and 0.5 eV too high on germanium. Barriers for holes were 0.7 eV too high on average, and Al₂O₃'s and HfO₂'s on silicon 0.9 to 2.3 eV too high. Nine of the alloy channels weren't compared, SiGe among them. The channel's gap, which the barrier for electrons subtracts, is unchecked, as are the density, the permittivity and the bonds.", "properties": {}}, "caveats": ["The potential feels no long-range field, and it sets where the ions near the interface end up, and so the interface's dipole. Melting eight pairs again in r²SCAN moved their mean barriers by up to 0.7 eV, and the standard errors leave that out.", "A stack has a gap if r²SCAN gives it over 0.3 eV at its one k-point. The others are averaged in, and the mean is unsound if they are the majority.", "By our own rule, a cell is partly crystallised if its cations' strongest Bragg peak is over half a perfect crystal's. Glassy ones have 0.15 to 0.4 of it, and some lie between.", "The hybrid's gaps of these glasses can miss those of real films by about 2 eV either way. Silica's is 9.9 eV against a measured 8.9 (Afanas'ev and Stesmans, 2000)."], "this_stack": {"electron_barrier_ev": 1.502, "hole_barrier_ev": 4.013, "r2scan_gap_at_one_k_point_ev": 2.138}, "mean_of_all_stacks": {"electron_barrier_ev": 1.497, "hole_barrier_ev": 4.017, "percent_with_a_gap": 100.0}, "partly_crystallised": false, "strongest_bragg_peak_of_the_cations": 0.303, "mean_atom_of_the_channel_faces": {"bonds_to_insulator_anions": 2.125, "bonds_to_insulator_cations": 0.375, "bonds_along_the_face": 0.0, "share_with_under_four_bonds": 0.0}, "largest_force_left_ev_angstrom": 0.081, "quench_ps": 13.8, "structure_from_learned_potential": {"lattice_angstrom": [[11.347, 0.0, 0.0], [0.0, 11.347, 0.0], [0.0, 0.0, 30.918]], "sites_fractional": [["Al", 0.0113, 0.9866, 0.4604], ["Ga", 0.2128, 0.2176, 0.4633], ["Al", 0.0225, 0.5469, 0.472], ["Ga", 0.3072, 0.7866, 0.4561], ["Al", 0.5063, 0.0141, 0.4506], ["Ga", 0.7295, 0.2205, 0.4521], ["Al", 0.5478, 0.5362, 0.4647], ["Ga", 0.7344, 0.7646, 0.4512], ["As", 0.1187, 0.3858, 0.423], ["As", 0.3658, 0.1373, 0.4126], ["As", 0.1395, 0.8716, 0.4128], ["As", 0.3936, 0.6241, 0.4167], ["As", 0.6282, 0.3808, 0.4142], ["As", 0.8768, 0.1075, 0.4128], ["As", 0.6163, 0.8823, 0.4041], ["As", 0.8809, 0.632, 0.4165], ["Al", 0.9994, 0.2527, 0.3708], ["Ga", 0.2517, 0.0038, 0.3664], ["Al", 0.0045, 0.751, 0.3681], ["Ga", 0.2504, 0.4973, 0.3714], ["Al", 0.4996, 0.2575, 0.3681], ["Ga", 0.7524, 0.0003, 0.3638], ["Al", 0.4976, 0.7474, 0.3644], ["Ga", 0.7572, 0.5026, 0.3686], ["As", 0.1246, 0.125, 0.3211], ["As", 0.3754, 0.375, 0.3211], ["As", 0.1246, 0.625, 0.3211], ["As", 0.3754, 0.875, 0.3211], ["As", 0.6246, 0.125, 0.3211], ["As", 0.8754, 0.375, 0.3211], ["As", 0.6246, 0.625, 0.3211], ["As", 0.8754, 0.875, 0.3211], ["Al", 0.0, 0.0, 0.2753], ["Ga", 0.25, 0.25, 0.2753], ["Al", 0.0, 0.5, 0.2753], ["Ga", 0.25, 0.75, 0.2753], ["Al", 0.5, 0.0, 0.2753], ["Ga", 0.75, 0.25, 0.2753], ["Al", 0.5, 0.5, 0.2753], ["Ga", 0.75, 0.75, 0.2753], ["As", 0.1246, 0.375, 0.2294], ["As", 0.3754, 0.125, 0.2294], ["As", 0.1246, 0.875, 0.2294], ["As", 0.3754, 0.625, 0.2294], ["As", 0.6246, 0.375, 0.2294], ["As", 0.8754, 0.125, 0.2294], ["As", 0.6246, 0.875, 0.2294], ["As", 0.8754, 0.625, 0.2294], ["Al", 0.0, 0.25, 0.1835], ["Ga", 0.25, 0.0, 0.1835], ["Al", 0.0, 0.75, 0.1835], ["Ga", 0.25, 0.5, 0.1835], ["Al", 0.5, 0.25, 0.1835], ["Ga", 0.75, 0.0, 0.1835], ["Al", 0.5, 0.75, 0.1835], ["Ga", 0.75, 0.5, 0.1835], ["As", 0.1246, 0.125, 0.1376], ["As", 0.3754, 0.375, 0.1376], ["As", 0.1246, 0.625, 0.1376], ["As", 0.3754, 0.875, 0.1376], ["As", 0.6246, 0.125, 0.1376], ["As", 0.8754, 0.375, 0.1376], ["As", 0.6246, 0.625, 0.1376], ["As", 0.8754, 0.875, 0.1376], ["Al", 0.0025, 0.005, 0.0901], ["Ga", 0.2527, 0.2478, 0.0891], ["Al", 0.0077, 0.4979, 0.0907], ["Ga", 0.2471, 0.7504, 0.0906], ["Al", 0.4984, 0.0046, 0.093], ["Ga", 0.7491, 0.2502, 0.0907], ["Al", 0.4976, 0.5021, 0.0911], ["Ga", 0.7446, 0.7553, 0.0942], ["As", 0.1289, 0.3745, 0.0406], ["As", 0.3941, 0.1364, 0.0449], ["As", 0.1297, 0.8836, 0.0429], ["As", 0.3788, 0.633, 0.0451], ["As", 0.6128, 0.3666, 0.0441], ["As", 0.8889, 0.143, 0.0417], ["As", 0.6143, 0.8729, 0.0492], ["As", 0.8823, 0.6393, 0.051], ["Al", 0.9878, 0.2909, 0.9866], ["Ga", 0.2787, 0.0034, 0.0007], ["Al", 0.9722, 0.7851, 0.0018], ["Ga", 0.2714, 0.4924, 0.9981], ["Al", 0.4871, 0.2664, 0.983], ["Ga", 0.7551, 0.001, 0.0137], ["Al", 0.4808, 0.7659, 0.9908], ["Ga", 0.7616, 0.4937, 0.0169], ["Al", 0.9475, 0.6865, 0.7926], ["O", 0.9876, 0.0343, 0.7165], ["O", 0.2134, 0.0603, 0.676], ["O", 0.3395, 0.2795, 0.8855], ["Al", 0.2323, 0.2858, 0.84], ["O", 0.0877, 0.1097, 0.4803], ["O", 0.972, 0.8396, 0.7981], ["O", 0.1289, 0.1813, 0.5916], ["Al", 0.1154, 0.0955, 0.5386], ["O", 0.2943, 0.1734, 0.802], ["O", 0.9539, 0.2404, 0.8455], ["O", 0.8244, 0.9044, 0.7401], ["Al", 0.0407, 0.5833, 0.7223], ["Al", 0.6854, 0.3084, 0.8952], ["Al", 0.3016, 0.5171, 0.6036], ["Al", 0.5964, 0.4051, 0.5481], ["Al", 0.9471, 0.9801, 0.7708], ["O", 0.762, 0.8716, 0.493], ["O", 0.4459, 0.6855, 0.7338], ["O", 0.7846, 0.8744, 0.5837], ["O", 0.1741, 0.152, 0.8691], ["Al", 0.8217, 0.7679, 0.7049], ["O", 0.2007, 0.9646, 0.5435], ["O", 0.6927, 0.7256, 0.7328], ["O", 0.4174, 0.8722, 0.5812], ["O", 0.5469, 0.8914, 0.7291], ["O", 0.0208, 0.2711, 0.9331], ["O", 0.6629, 0.6622, 0.5851], ["O", 0.3699, 0.7614, 0.8909], ["Al", 0.0089, 0.3561, 0.7032], ["O", 0.9887, 0.5199, 0.9125], ["O", 0.8088, 0.6773, 0.6559], ["Al", 0.98, 0.1784, 0.6135], ["Al", 0.0279, 0.1084, 0.8603], ["O", 0.2228, 0.5824, 0.9489], ["O", 0.8689, 0.685, 0.5372], ["Al", 0.0677, 0.8823, 0.8395], ["O", 0.0071, 0.2633, 0.7489], ["O", 0.7343, 0.559, 0.9578], ["O", 0.2345, 0.2443, 0.7138], ["O", 0.9339, 0.5263, 0.5965], ["O", 0.1677, 0.5784, 0.5883], ["O", 0.3338, 0.0142, 0.8862], ["O", 0.8795, 0.405, 0.9869], ["Al", 0.6807, 0.8697, 0.7635], ["Al", 0.2663, 0.2335, 0.5769], ["O", 0.6188, 0.3853, 0.8522], ["Al", 0.3406, 0.1767, 0.6773], ["O", 0.6756, 0.162, 0.885], ["O", 0.4181, 0.9408, 0.6578], ["Al", 0.4271, 0.1367, 0.7729], ["O", 0.6854, 0.0126, 0.9566], ["O", 0.421, 0.0056, 0.8041], ["Al", 0.745, 0.7245, 0.8528], ["O", 0.7387, 0.467, 0.5437], ["Al", 0.6953, 0.1371, 0.7686], ["Al", 0.5551, 0.5904, 0.6184], ["Al", 0.2458, 0.3791, 0.7413], ["O", 0.3891, 0.4413, 0.736], ["O", 0.4438, 0.7967, 0.8111], ["Al", 0.8329, 0.0185, 0.6927], ["Al", 0.2747, 0.9186, 0.6817], ["Al", 0.4179, 0.5659, 0.7681], ["O", 0.9965, 0.891, 0.5065], ["O", 0.9202, 0.4769, 0.6934], ["O", 0.4665, 0.146, 0.9439], ["O", 0.6019, 0.1181, 0.4772], ["O", 0.3057, 0.6174, 0.8012], ["O", 0.0385, 0.7532, 0.8731], ["O", 0.6346, 0.6325, 0.8794], ["Al", 0.9912, 0.358, 0.8868], ["O", 0.7202, 0.0905, 0.5601], ["Al", 0.0999, 0.144, 0.7043], ["O", 0.8623, 0.0847, 0.6391], ["O", 0.8404, 0.6356, 0.8265], ["O", 0.1272, 0.4536, 0.7183], ["Al", 0.7468, 0.0116, 0.6096], ["Al", 0.3532, 0.9196, 0.5315], ["O", 0.8473, 0.0984, 0.7835], ["Al", 0.5895, 0.0776, 0.9173], ["O", 0.2135, 0.6207, 0.8702], ["O", 0.1214, 0.3991, 0.8574], ["Al", 0.9204, 0.5734, 0.6491], ["O", 0.2211, 0.8765, 0.8313], ["O", 0.5576, 0.5459, 0.6764], ["O", 0.2451, 0.202, 0.5226], ["O", 0.8029, 0.8091, 0.8985], ["O", 0.3333, 0.3694, 0.5857], ["O", 0.5635, 0.7525, 0.6476], ["O", 0.3722, 0.157, 0.6149], ["O", 0.0264, 0.2409, 0.6655], ["O", 0.2551, 0.7919, 0.6455], ["Al", 0.882, 0.4193, 0.5581], ["O", 0.6194, 0.7742, 0.9583], ["Al", 0.095, 0.6353, 0.9116], ["Al", 0.586, 0.127, 0.5338], ["Al", 0.6215, 0.3589, 0.7959], ["O", 0.9631, 0.086, 0.5574], ["O", 0.0602, 0.0322, 0.8105], ["Al", 0.5718, 0.6883, 0.7013], ["O", 0.8591, 0.8779, 0.9785], ["O", 0.5555, 0.259, 0.5615], ["O", 0.5464, 0.5083, 0.7943], ["O", 0.4638, 0.6307, 0.9536], ["O", 0.427, 0.5088, 0.884], ["O", 0.4601, 0.0485, 0.5468], ["Al", 0.7226, 0.7735, 0.6223], ["Al", 0.4333, 0.4506, 0.682], ["O", 0.4113, 0.9153, 0.477], ["O", 0.4396, 0.108, 0.7155], ["O", 0.411, 0.6343, 0.6019], ["O", 0.797, 0.2629, 0.5032], ["Al", 0.0216, 0.6119, 0.5545], ["O", 0.6673, 0.8144, 0.8182], ["Al", 0.5454, 0.9226, 0.8285], ["O", 0.8234, 0.3773, 0.8983], ["O", 0.4497, 0.3022, 0.6655], ["Al", 0.2782, 0.0301, 0.831], ["O", 0.5542, 0.4413, 0.6021], ["O", 0.8868, 0.2827, 0.584], ["Al", 0.4555, 0.014, 0.6046], ["O", 0.5487, 0.9425, 0.8882], ["O", 0.3072, 0.5012, 0.6587], ["Al", 0.4157, 0.8327, 0.7554], ["O", 0.2765, 0.781, 0.5148], ["O", 0.6536, 0.6416, 0.4846], ["Al", 0.4277, 0.3762, 0.9145], ["Al", 0.4076, 0.8995, 0.9116], ["Al", 0.1787, 0.5241, 0.8223], ["O", 0.6386, 0.0075, 0.7923], ["Al", 0.9562, 0.8353, 0.9111], ["Al", 0.3086, 0.7451, 0.8368], ["Al", 0.4074, 0.7806, 0.625], ["O", 0.5983, 0.0337, 0.6316], ["O", 0.9307, 0.6901, 0.7348], ["Al", 0.8618, 0.8424, 0.5332], ["O", 0.5064, 0.4628, 0.5099], ["O", 0.0542, 0.6475, 0.6664], ["O", 0.5732, 0.3469, 0.935], ["O", 0.2838, 0.8771, 0.7346], ["O", 0.7678, 0.8885, 0.6646], ["Al", 0.1268, 0.8145, 0.5286], ["O", 0.2183, 0.0969, 0.9597], ["O", 0.694, 0.0877, 0.7119], ["Al", 0.5544, 0.5254, 0.8512], ["O", 0.5524, 0.228, 0.7794], ["O", 0.7592, 0.2993, 0.7805], ["O", 0.3723, 0.3756, 0.9692], ["Al", 0.291, 0.1444, 0.9141], ["O", 0.9836, 0.4729, 0.5203], ["Al", 0.731, 0.8692, 0.9438], ["Al", 0.5538, 0.0132, 0.6905], ["Al", 0.9038, 0.2409, 0.7906], ["Al", 0.3419, 0.6201, 0.9136], ["Al", 0.6121, 0.6317, 0.9363], ["Al", 0.843, 0.174, 0.5441], ["Al", 0.857, 0.4817, 0.9374], ["Al", 0.7282, 0.6223, 0.5354], ["O", 0.0243, 0.7407, 0.9511], ["O", 0.3924, 0.8842, 0.9688], ["O", 0.9995, 0.9707, 0.8865], ["O", 0.0608, 0.7636, 0.5792], ["O", 0.2487, 0.3957, 0.7975], ["O", 0.0701, 0.5896, 0.7851], ["Al", 0.1415, 0.7022, 0.6236], ["O", 0.0844, 0.6633, 0.5026], ["Al", 0.4694, 0.3061, 0.6084]]}, "structure_after_r2scan": {"lattice_angstrom": [[11.347, 0.0, 0.0], [0.0, 11.347, 0.0], [0.0, 0.0, 30.918]], "sites_fractional": [["Al", 0.0067, 0.9799, 0.4602], ["Ga", 0.2075, 0.2112, 0.464], ["Al", 0.0189, 0.5389, 0.4715], ["Ga", 0.3026, 0.7823, 0.4553], ["Al", 0.5009, 0.0105, 0.4506], ["Ga", 0.726, 0.2154, 0.4528], ["Al", 0.5446, 0.53, 0.4645], ["Ga", 0.7311, 0.76, 0.4518], ["As", 0.117, 0.3808, 0.4231], ["As", 0.3622, 0.1366, 0.4129], ["As", 0.1374, 0.8687, 0.4124], ["As", 0.3907, 0.6205, 0.4166], ["As", 0.6283, 0.3771, 0.4143], ["As", 0.8732, 0.104, 0.4132], ["As", 0.614, 0.8787, 0.4049], ["As", 0.8789, 0.6296, 0.417], ["Al", 0.9971, 0.2497, 0.3709], ["Ga", 0.2505, 0.0022, 0.3663], ["Al", 0.0018, 0.7486, 0.368], ["Ga", 0.2489, 0.4952, 0.3713], ["Al", 0.4983, 0.2557, 0.3681], ["Ga", 0.7492, 0.997, 0.3639], ["Al", 0.4952, 0.7448, 0.3646], ["Ga", 0.7562, 0.5013, 0.3685], ["As", 0.1246, 0.125, 0.3211], ["As", 0.3754, 0.375, 0.3211], ["As", 0.1246, 0.625, 0.3211], ["As", 0.3754, 0.875, 0.3211], ["As", 0.6246, 0.125, 0.3211], ["As", 0.8754, 0.375, 0.3211], ["As", 0.6246, 0.625, 0.3211], ["As", 0.8754, 0.875, 0.3211], ["Al", 0.0, 0.0, 0.2753], ["Ga", 0.25, 0.25, 0.2753], ["Al", 0.0, 0.5, 0.2753], ["Ga", 0.25, 0.75, 0.2753], ["Al", 0.5, 0.0, 0.2753], ["Ga", 0.75, 0.25, 0.2753], ["Al", 0.5, 0.5, 0.2753], ["Ga", 0.75, 0.75, 0.2753], ["As", 0.1246, 0.375, 0.2294], ["As", 0.3754, 0.125, 0.2294], ["As", 0.1246, 0.875, 0.2294], ["As", 0.3754, 0.625, 0.2294], ["As", 0.6246, 0.375, 0.2294], ["As", 0.8754, 0.125, 0.2294], ["As", 0.6246, 0.875, 0.2294], ["As", 0.8754, 0.625, 0.2294], ["Al", 0.0, 0.25, 0.1835], ["Ga", 0.25, 0.0, 0.1835], ["Al", 0.0, 0.75, 0.1835], ["Ga", 0.25, 0.5, 0.1835], ["Al", 0.5, 0.25, 0.1835], ["Ga", 0.75, 0.0, 0.1835], ["Al", 0.5, 0.75, 0.1835], ["Ga", 0.75, 0.5, 0.1835], ["As", 0.1246, 0.125, 0.1376], ["As", 0.3754, 0.375, 0.1376], ["As", 0.1246, 0.625, 0.1376], ["As", 0.3754, 0.875, 0.1376], ["As", 0.6246, 0.125, 0.1376], ["As", 0.8754, 0.375, 0.1376], ["As", 0.6246, 0.625, 0.1376], ["As", 0.8754, 0.875, 0.1376], ["Al", 0.0026, 0.0032, 0.0898], ["Ga", 0.252, 0.2478, 0.0895], ["Al", 0.0069, 0.4974, 0.0906], ["Ga", 0.2472, 0.7496, 0.0911], ["Al", 0.4991, 0.0037, 0.0928], ["Ga", 0.7488, 0.2492, 0.0908], ["Al", 0.4978, 0.5007, 0.0909], ["Ga", 0.7445, 0.7546, 0.0944], ["As", 0.1255, 0.3708, 0.0405], ["As", 0.3905, 0.1334, 0.0447], ["As", 0.1272, 0.8783, 0.0426], ["As", 0.3759, 0.6294, 0.0449], ["As", 0.6092, 0.3618, 0.0436], ["As", 0.8862, 0.1397, 0.0413], ["As", 0.6123, 0.869, 0.0487], ["As", 0.879, 0.6362, 0.0504], ["Al", 0.9832, 0.2843, 0.9869], ["Ga", 0.2746, 0.9986, 0.0011], ["Al", 0.9696, 0.7791, 0.0013], ["Ga", 0.2673, 0.4874, 0.9981], ["Al", 0.481, 0.2594, 0.9827], ["Ga", 0.7532, 0.9969, 0.0127], ["Al", 0.4768, 0.7595, 0.9905], ["Ga", 0.7582, 0.4894, 0.017], ["Al", 0.9399, 0.6762, 0.7927], ["O", 0.9797, 0.0232, 0.7164], ["O", 0.2054, 0.0504, 0.6761], ["O", 0.3311, 0.2707, 0.8856], ["Al", 0.2238, 0.276, 0.8402], ["O", 0.0834, 0.1026, 0.4802], ["O", 0.964, 0.8296, 0.7975], ["O", 0.1229, 0.1694, 0.5922], ["Al", 0.1103, 0.0863, 0.5387], ["O", 0.2847, 0.1639, 0.8018], ["O", 0.9453, 0.2305, 0.8456], ["O", 0.8156, 0.8939, 0.74], ["Al", 0.0327, 0.5725, 0.7223], ["Al", 0.6779, 0.2995, 0.8951], ["Al", 0.2948, 0.5075, 0.6031], ["Al", 0.5896, 0.397, 0.548], ["Al", 0.9381, 0.9702, 0.7708], ["O", 0.7599, 0.869, 0.4928], ["O", 0.4377, 0.6753, 0.7337], ["O", 0.7788, 0.8649, 0.5836], ["O", 0.1665, 0.1414, 0.8689], ["Al", 0.814, 0.7569, 0.7051], ["O", 0.1958, 0.9554, 0.5432], ["O", 0.6847, 0.7151, 0.7328], ["O", 0.4107, 0.8623, 0.5809], ["O", 0.539, 0.8806, 0.7289], ["O", 0.0141, 0.2628, 0.9332], ["O", 0.6567, 0.6529, 0.585], ["O", 0.361, 0.7535, 0.8906], ["Al", 0.0015, 0.3453, 0.7035], ["O", 0.9818, 0.5109, 0.912], ["O", 0.8014, 0.6664, 0.656], ["Al", 0.9743, 0.168, 0.6139], ["Al", 0.0195, 0.0988, 0.8607], ["O", 0.216, 0.5748, 0.9487], ["O", 0.8632, 0.6777, 0.5366], ["Al", 0.0589, 0.8732, 0.8393], ["O", 0.9985, 0.2524, 0.749], ["O", 0.7279, 0.5507, 0.9574], ["O", 0.2267, 0.2342, 0.714], ["O", 0.9266, 0.5173, 0.5959], ["O", 0.1607, 0.5684, 0.5877], ["O", 0.3253, 0.005, 0.8867], ["O", 0.876, 0.3997, 0.9872], ["Al", 0.6726, 0.8591, 0.7636], ["Al", 0.2595, 0.2235, 0.5776], ["O", 0.612, 0.376, 0.8518], ["Al", 0.3328, 0.1668, 0.6777], ["O", 0.6668, 0.1537, 0.8844], ["O", 0.4098, 0.9303, 0.6575], ["Al", 0.4183, 0.1269, 0.7731], ["O", 0.6805, 0.0049, 0.9558], ["O", 0.4133, 0.9981, 0.8052], ["Al", 0.7366, 0.7145, 0.8528], ["O", 0.7324, 0.4585, 0.5436], ["Al", 0.6867, 0.1272, 0.7685], ["Al", 0.548, 0.5822, 0.6185], ["Al", 0.2377, 0.3682, 0.7421], ["O", 0.3792, 0.4329, 0.7357], ["O", 0.4348, 0.7884, 0.8108], ["Al", 0.8255, 0.0081, 0.6928], ["Al", 0.2661, 0.9087, 0.6813], ["Al", 0.4088, 0.5562, 0.7681], ["O", 0.9931, 0.882, 0.5057], ["O", 0.9132, 0.4661, 0.6932], ["O", 0.4594, 0.1379, 0.9438], ["O", 0.5973, 0.1133, 0.4774], ["O", 0.2964, 0.6092, 0.8007], ["O", 0.0297, 0.7433, 0.8723], ["O", 0.6262, 0.6227, 0.8792], ["Al", 0.9837, 0.3489, 0.8871], ["O", 0.7145, 0.082, 0.5607], ["Al", 0.0921, 0.133, 0.7048], ["O", 0.856, 0.0745, 0.639], ["O", 0.8308, 0.6259, 0.8257], ["O", 0.1193, 0.4426, 0.7189], ["Al", 0.7398, 0.0014, 0.6098], ["Al", 0.3483, 0.9108, 0.5311], ["O", 0.8383, 0.0885, 0.7832], ["Al", 0.5823, 0.069, 0.9172], ["O", 0.2055, 0.6114, 0.8701], ["O", 0.1127, 0.3888, 0.857], ["Al", 0.9127, 0.5621, 0.6489], ["O", 0.2123, 0.8682, 0.8311], ["O", 0.5486, 0.5362, 0.6762], ["O", 0.2383, 0.1943, 0.5232], ["O", 0.7955, 0.7986, 0.8984], ["O", 0.3268, 0.3594, 0.5858], ["O", 0.5563, 0.7423, 0.6476], ["O", 0.3654, 0.1466, 0.6152], ["O", 0.0196, 0.2302, 0.6658], ["O", 0.247, 0.782, 0.6451], ["Al", 0.8759, 0.4093, 0.5573], ["O", 0.6151, 0.7654, 0.9585], ["Al", 0.0881, 0.6263, 0.9116], ["Al", 0.5807, 0.1189, 0.5342], ["Al", 0.6133, 0.3487, 0.7957], ["O", 0.9576, 0.0756, 0.557], ["O", 0.0496, 0.0231, 0.8106], ["Al", 0.5638, 0.6781, 0.7014], ["O", 0.8557, 0.8714, 0.9778], ["O", 0.5497, 0.251, 0.5617], ["O", 0.5372, 0.4975, 0.7941], ["O", 0.4569, 0.6245, 0.9532], ["O", 0.419, 0.4997, 0.8839], ["O", 0.455, 0.0397, 0.5468], ["Al", 0.7172, 0.7635, 0.6222], ["Al", 0.4241, 0.4412, 0.682], ["O", 0.405, 0.9108, 0.4763], ["O", 0.4317, 0.0972, 0.7156], ["O", 0.4038, 0.6258, 0.6016], ["O", 0.7941, 0.2556, 0.504], ["Al", 0.0151, 0.6032, 0.5541], ["O", 0.6582, 0.8044, 0.8183], ["Al", 0.5372, 0.9135, 0.8285], ["O", 0.8161, 0.3674, 0.8988], ["O", 0.4412, 0.293, 0.6656], ["Al", 0.2705, 0.0215, 0.8318], ["O", 0.5462, 0.4334, 0.6018], ["O", 0.8837, 0.2736, 0.584], ["Al", 0.4485, 0.0038, 0.6046], ["O", 0.5403, 0.9342, 0.888], ["O", 0.2994, 0.4917, 0.658], ["Al", 0.4076, 0.8223, 0.7551], ["O", 0.2724, 0.7723, 0.5138], ["O", 0.6501, 0.6356, 0.4845], ["Al", 0.4199, 0.3672, 0.9145], ["Al", 0.4002, 0.8906, 0.9118], ["Al", 0.1707, 0.5145, 0.8227], ["O", 0.63, 0.9974, 0.7919], ["Al", 0.9489, 0.8253, 0.9109], ["Al", 0.2998, 0.7362, 0.8366], ["Al", 0.3998, 0.7718, 0.6251], ["O", 0.5912, 0.0218, 0.6317], ["O", 0.9228, 0.679, 0.7348], ["Al", 0.858, 0.8352, 0.5332], ["O", 0.5019, 0.4559, 0.5094], ["O", 0.0462, 0.6367, 0.666], ["O", 0.5659, 0.338, 0.9347], ["O", 0.2766, 0.8668, 0.734], ["O", 0.7623, 0.878, 0.6642], ["Al", 0.1227, 0.805, 0.5281], ["O", 0.2119, 0.0917, 0.9604], ["O", 0.6859, 0.0771, 0.7116], ["Al", 0.546, 0.5153, 0.8511], ["O", 0.5437, 0.2183, 0.7791], ["O", 0.7504, 0.2889, 0.78], ["O", 0.3664, 0.369, 0.9692], ["Al", 0.2842, 0.1357, 0.9145], ["O", 0.977, 0.465, 0.5195], ["Al", 0.726, 0.8609, 0.944], ["Al", 0.5461, 0.003, 0.6906], ["Al", 0.895, 0.2305, 0.7909], ["Al", 0.3349, 0.6122, 0.9136], ["Al", 0.6053, 0.6235, 0.9362], ["Al", 0.8378, 0.1643, 0.5446], ["Al", 0.8506, 0.4729, 0.9374], ["Al", 0.7232, 0.6138, 0.5354], ["O", 0.0199, 0.7328, 0.9506], ["O", 0.388, 0.8771, 0.9687], ["O", 0.9917, 0.9606, 0.8865], ["O", 0.0552, 0.7546, 0.5789], ["O", 0.2427, 0.3864, 0.7981], ["O", 0.0613, 0.578, 0.7853], ["Al", 0.134, 0.6914, 0.6234], ["O", 0.0799, 0.6546, 0.5025], ["Al", 0.463, 0.2969, 0.6086]]}, "definitions": "The barrier for holes is the channel's valence edge less the insulator's, and that for electrons is the insulator's conduction edge less the channel's. By our own rule, the glass's valence edge passes over one filled level for every 20 anions, which in oxides usually puts it 0.2 to 0.7 eV under the highest, and with nitrogen can put it further. Its conduction edge passes over up to as many empty levels that are spread over fewer than ten atoms.", "run_times": ["r²SCAN and HSE06 on the channel's crystal in our DFT code (8 atoms): 41 s on 16 vCPUs (AMD EPYC).", "melt, quench and vibrations of the glass with PET-MAD, 6 runs (125 atoms): 1,840 to 2,189 s each on 4 vCPUs (Intel Xeon).", "r²SCAN relaxation of the glass in our DFT code, 6 runs (125 atoms): 111 to 282 s each on 16 vCPUs (AMD EPYC, Intel Xeon).", "levels of the glass in our DFT code, once with HSE06 and twice with dielectric-dependent PBE0, 6 runs (125 atoms): 141 to 354 s each on 16 vCPUs (AMD EPYC, Intel Xeon).", "melt and quench of the insulator on the channel with PET-MAD, 10 runs (255 atoms): 1,080 to 1,514 s each on 16 vCPUs (AMD EPYC).", "r²SCAN relaxation of the stack in our DFT code, 10 runs (255 atoms): 149 to 390 s each on 16 vCPUs (AMD EPYC, Intel Xeon)."]}